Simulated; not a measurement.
{"formula": "Ba2RhGe", "space_group": "R3m", "property": "plasma frequency and Fermi velocity", "method": {"name": "r²SCAN+rVV10", "program": "The DFT code and BoltzTraP2 26.3.1", "known_error": "In our tests on 28 metals, its plasma frequencies missed the measured ones by 13% in the median and were mostly too high, most of all in the magnets Fe and FeSn, at 1.7 and 2.6 times the measured."}, "notes": ["BoltzTraP2 interpolated the bands from 3930 irreducible k-points. The sums over the Fermi surface are at 300 K, without spin–orbit coupling, averaged over magnetic domains. The plasma frequency is Drude's, unscreened. All electrons are taken to have one mean free path λ, which isn't calculated. Correlations that make electrons heavier are left out.", "These are the figures of the magnetic order that is given, and can change much with that order.", "The remaining notes are on the crystal's structure and ground state.", "r²SCAN+rVV10 can give a metal moments that are too large, or that the real one lacks, and can choose the wrong order."], "caution": "The crystal's structure or ground state is in some doubt; see the notes after the results.", "structure": {"cell": {"a": 4.369, "c": 26.231}, "sites": [["Ba", "3a", 0, 0, 0], ["Ba", "3a", 0, 0, 0.1648], ["Rh", "3a", 0, 0, 0.4159], ["Ge", "3a", 0, 0, 0.7491]], "relaxed_in": "r²SCAN+rVV10", "starting_structure": "a calculated one from the Alexandria database"}, "values": {"plasma_frequency_eV": 2.5, "rms_fermi_velocity_1e5_m_per_s": 3.01, "resistivity_times_mean_free_path_1e-16_ohm_m2": 28.5, "lowest_plasma_frequency_eV": 0.79, "highest_plasma_frequency_eV": 3.01, "resistivity_times_mean_free_path_along_best_axis_1e-16_ohm_m2": 20.2, "resistivity_times_mean_free_path_along_worst_axis_1e-16_ohm_m2": 157}, "ground_state": {"method": "r²SCAN+rVV10", "program": "dft", "energy_above_hull_meV_per_atom": 51, "magnetic_order": "antiferromagnetic"}, "notes_on_the_results": {"notes": ["The plasma frequency is 3.01 eV in the ab plane and 0.79 along c, with a root mean square of 2.50. On their own k-mesh, these sums have 0.96 states per eV and atom at the Fermi level.", "The resistivity times λ is 20.2 × 10⁻¹⁶ Ω m² in the ab plane and 157 along c, with a harmonic mean of 28.5.", "The remaining notes are on the crystal's structure and ground state.", "In its magnetic order, a distortion strains the crystal by up to 1.5% and shifts atoms by up to 0.05 Å, which is averaged out in the structure that is given."]}, "run_times": {"this_property": ["r²SCAN+rVV10 single point with band energies, 13 runs (8 atoms, 864 k-points, spin-polarised): from 2.0 min (bands at 80 k-points) to 15 min (bands at 982 k-points) on 16 vCPUs (Intel Xeon), summing to 75 min.", "BoltzTraP2, band interpolation and Boltzmann transport, 4 runs (8 atoms, 12 bands): from 4 s (80 irreducible k-points) to 11 s (1,408 irreducible k-points) on 4 vCPUs, summing to 28 s.", "BoltzTraP2, band interpolation and Boltzmann transport (8 atoms, 12 bands, 3,930 irreducible k-points): 46 s on 32 vCPUs (AMD EPYC).", "Together these used 21 vCPU-hours."]}}